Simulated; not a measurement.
{"formula": "NaBe4SbO7", "space_group": "P6_3mc", "property": "surface energy and band edges", "of": {"face": "(1 0 -1 0)", "termination": "half a plane of O, with NaBeSbO at 0.82 Å beneath it as cut"}, "method": {"name": "r²SCAN on a slab, with HSE06 for the band edges that are marked so", "program": "dft", "known_error": "In our tests on ten faces, ionisation energies were on average 0.4 eV off in HSE06 and 0.8 in r²SCAN, and up to 1.1 and 1.7 too low (MgO), and seven faces' affinities 0.3 and 0.4 eV off on average, and up to 0.9 and 1.2; the surface energy is untested."}, "notes": ["The band edges are the crystal's own, and leave out the face's states in the gap.", "The cut leaves half of one plane on each side, and a face that ends in a whole plane can have very different values.", "The cut breaks 16.6 Na–O (2.72 Å), 8.3 Be–O (1.64 Å) and 4.2 Sb–O (1.98 Å) bonds per nm², for the two new faces together.", "The slab is bare and stoichiometric. A learned potential (PET-OMat) chose its cut and starting positions, from which r²SCAN relaxed it, with its middle held. A reconstruction may have been missed.", "The values leave out spin–orbit coupling.", "The remaining notes are on the crystal's structure and ground state.", "The gap in r²SCAN is typically 20 to 30% too narrow, by our tests."], "values": {"surface_energy_J_per_m2": 1.83, "ionisation_energy_eV": 7.37, "electron_affinity_eV": 2.8, "ionisation_energy_hse06_eV": 8.19, "electron_affinity_hse06_eV": 2.47, "gap_at_face_eV": 2.24, "filled_surface_states_above_valence_top_eV": 1.57, "empty_surface_states_below_conduction_bottom_eV": 0.76, "tensile_surface_stress_averaged_over_directions_N_per_m": 0.8, "outer_atoms_move_out_from_slab_middle_A": {"O": 0.01}}, "structure": {"cell": {"a": 5.434, "c": 8.86}, "sites": [["Na", "2b", "1/3", "2/3", 0], ["Be", "2a", 0, 0, 0.0646], ["Be", "6c", 0.1657, 0.8343, 0.3125], ["Sb", "2b", "1/3", "2/3", 0.6254], ["O", "2a", 0, 0, 0.2504], ["O", "6c", 0.1614, 0.8386, 0.4972], ["O", "6c", 0.4954, 0.5046, 0.2544]], "relaxed_in": "r²SCAN", "starting_structure": "a measured one from the Crystallography Open Database", "slab": {"atoms": 130, "thickness_A": 23.5, "surface_cell": {"a": 5.43, "b": 8.86, "gamma": 90.0}}}, "ground_state": {"method": "r²SCAN", "program": "dft", "energy_above_hull_meV_per_atom": 0, "magnetic_order": "none"}, "run_times": {"this_property": ["The learned potential PET-OMat, first guess at the structure, which DFT may not use (26 atoms): 10 s on 4 vCPUs (AMD EPYC).", "The learned potential PET-OMat, screening and relaxations of candidate slabs, 4 runs: from 3.2 min (at most 128 atoms, 1 face) to 9.4 min (at most 200 atoms, 6 faces) on 16 vCPUs (AMD EPYC), summing to 26 min.", "r²SCAN relaxation in a fixed cell, 7 runs (cell with vacuum): from 15 s (52 atoms, 9 k-points, 5 steps) to 64 s (156 atoms, 4 k-points, 7 steps) on 16 vCPUs (AMD EPYC), summing to 4.4 min.", "r²SCAN single point, 14 runs: from 15 s (26 atoms, 800 k-points) to 3.6 min (130 atoms, 70 k-points, cell with vacuum) on 16 vCPUs (AMD EPYC), summing to 11 min.", "r²SCAN single point, 4 runs: from 10 s (26 atoms, 48 k-points) to 27 s (52 atoms, 16 k-points, cell with vacuum) on 4 vCPUs (AMD EPYC), summing to 71 s.", "r²SCAN single point with band energies, 2 runs (cell with vacuum): 2.1 min (156 atoms, 9 k-points, bands at 14 k-points) and 2.2 min (130 atoms, 12 k-points, bands at 22 k-points) on 16 vCPUs (AMD EPYC).", "r²SCAN single point with band energies (26 atoms, 48 k-points, bands at 1 k-point): 11 s on 4 vCPUs (AMD EPYC).", "HSE06 single point, 4 runs: from 19 s (26 atoms, 48 k-points) to 2.0 min (104 atoms, 4 k-points, cell with vacuum) on 16 vCPUs (AMD EPYC), summing to 5.2 min.", "Together these used 14 vCPU-hours.", "These runs were for 4 cuts of its faces together."]}}